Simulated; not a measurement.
{"formula": "AgIrF5", "space_group": "C2/c", "property": "band gap and magnetic moments under pressure", "method": {"name": "r²SCAN, from cells of slightly less and more volume with the shape and atoms relaxed, at 0 K", "program": "The DFT code (and the DFT code for the ground state's spin–orbit coupling)", "known_error": "In our tests of r²SCAN on nine mostly stiff crystals without moments, the gap's dE/d ln V was on average 1.0 eV from the measured one and its dE/dP 7 meV per GPa, though a soft crystal's error per GPa can be many times that, and those tests say nothing of a magnet's slopes."}, "notes": ["The slopes leave out spin–orbit coupling, which can change them.", "The remaining notes are on the crystal's structure and ground state.", "The magnetic orders were compared without spin–orbit coupling, which is strong on Ir, and can change which is lowest.", "r²SCAN can choose the wrong magnetic order, or give one to a crystal that really has none."], "caution": "Some of these results are doubtful; see the notes after them.", "values": {"gap_slope_with_pressure_meV_per_GPa": -8.0, "gap_slope_with_log_volume_eV": 0.22, "least_direct_gap_slope_with_log_volume_eV": -0.35, "log_moment_slope_with_log_volume": 0.22, "hydrostatic_bulk_modulus_GPa": 27.7}, "structure": {"cell": {"a": 8.823, "b": 9.893, "c": 6.282, "beta": 126.71}, "sites": [["Ag", "4e", 0, 0.1277, 0.25], ["Ir", "4c", 0.25, 0.25, 0], ["F", "4e", 0, 0.6595, 0.25], ["F", "8f", 0.1422, 0.084, 0.0154], ["F", "8f", 0.25, 0.3068, 0.2933]], "relaxed_in": "r²SCAN", "starting_structure": "a guess, made by putting other elements into another crystal's structure, and relaxing or resizing it with learned potentials"}, "ground_state": {"method": "r²SCAN", "program": "The DFT code, and the DFT code for spin–orbit coupling, in r²SCAN's locally collinear form", "energy_above_hull_meV_per_atom": 0, "band_gap_eV": 0.44, "band_gap_with_spin_orbit_eV": 0.49, "magnetic_order": "antiferromagnetic", "kind_of_order_is_decided_in_this_method": false}, "notes_on_the_results": {"notes": ["With 2% less and more volume (steps of 0.02 in ln V), and the shape and atoms relaxed, in the same magnetic order, the pressure changes by +0.61 and −0.50 GPa, which is a bulk modulus of 27.7 GPa. Each 1% of volume changes a by 0.33%, b by 0.69% and c by 0.07%, and the angles too.", "The r²SCAN gap changes by −4 meV when squeezed and by +5 meV when stretched, so dE/d ln V is 0.22 eV and dE/dP is −8.0 meV per GPa.", "The least direct gap changes by +7 meV when squeezed and by −7 meV when stretched, so its dE/d ln V is −0.35 eV and its dE/dP is 12.5 meV per GPa.", "The integral of the spin density's size, which is 0.15 μB per atom, changes by −0.45% when squeezed and by +0.41% when stretched, so d ln m/d ln V is 0.22.", "A slope of under 1 eV in the volume is within the method's error, so even its sign is unsure.", "The remaining notes are on the crystal's structure and ground state.", "The magnetic order is undecided, since the lowest states are too close to rank with confidence.", "Without a U, the gap in r²SCAN of a compound with moments on an open d shell can be several times too narrow.", "Spin–orbit coupling takes the ground state's largest spin moment from 0.46 to 0.27 μB.", "The two runs' gaps are 0.52 eV with the coupling and 0.47 eV without it, and the gap that is given adds that change to the ground state's own. With the coupling, single spins ended up to 84° from their starting order and axis, so its changes include that.", "With spin–orbit coupling, Ir's spin density can point many ways within each atom, and r²SCAN has no unique form for that. The run with it takes the locally collinear form, which follows the spin's direction at each point. The gap and Ir's spin can depend strongly on that choice, and on the code. The projected form, which is the DFT code's default and takes only the spin along one axis, tends to give narrower gaps, and the multicollinear form wider ones. None is known to be the most accurate."]}, "run_times": {"this_property": ["r²SCAN relaxation in a fixed cell, 9 runs (28 atoms, 84 k-points, spin-polarised): from 31 s (2 steps) to 61 s (5 steps) on 16 vCPUs, summing to 7.1 min.", "r²SCAN single point with band energies, 3 runs (28 atoms, 84 k-points, bands at 29 k-points, spin-polarised): 26 to 32 s each on 16 vCPUs (AMD EPYC), summing to 86 s.", "Together these used 2.3 vCPU-hours."]}}